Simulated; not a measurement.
{"formula": "RbI", "space_group": "Fm-3m", "property": "the elastic constants, and the bulk, shear and Young's moduli", "method": {"name": "small strains, starting from the crystal as relaxed in PBEsol", "program": "our DFT code", "run_in": "PBEsol", "as_run": ["Our DFT code strained the relaxed crystal, in PBEsol."], "in_general": "The cell is strained slightly along each independent direction, its atoms are relaxed, and the elastic constants are read from the stresses, in the ground state's own method and magnetic order. The moduli are Hill's means for a dense polycrystal at 0 K. They say how a perfect crystal gives at first, and nothing of when it yields or breaks. Our DFT code, VASP or ABINIT gives the forces and stresses, and our own scripts fit the constants to them. Outside our DFT code they also relax the atoms, and they correct VASP's stress for its cutoff."}, "notes": ["Our DFT code strained the relaxed crystal, in PBEsol."], "caution": "Some of these results are doubtful; see the notes after them.", "values": {"bulk_modulus_in_GPa": 11, "shear_modulus_in_GPa": 5, "Young's_modulus_in_GPa": 14}, "structure": {"cell": {"a": 7.293}, "sites": [["Rb", "4a", 0, 0, 0], ["I", "4b", 0.5, 0.5, 0.5]], "relaxed_in": "PBEsol", "starting_structure": "a measured one from the Crystallography Open Database"}, "notes_on_the_results": {"notes": ["Elastic constants in GPa (atoms relaxed under strains of about 1%): C₁₁ = 27.4, C₁₂ = 2.9, C₄₄ = 2.8.", "A polycrystal, by Hill's mean: bulk modulus 11.1 GPa, shear modulus 5.3 GPa, Young's modulus 13.7 GPa, Poisson's ratio 0.29. The crystal is so anisotropic that the mean is only a rough guide, since Reuss's and Voigt's bounds put the shear modulus between 4.0 and 6.6 GPa."]}, "run_times": {"this_calculation": ["Our DFT code, PBEsol relaxation in a fixed cell for the elastic constants, 2 runs (2 atoms, 6×6×6 k-mesh, 1 step): 3 s each on 4 vCPUs (Intel Xeon)."]}}